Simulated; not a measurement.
{"formula": "C19H8AuCl10Tl", "space_group": "P-1", "property": "Bader charges", "method": {"name": "r²SCAN+rVV10, with Bader's analysis of the density", "program": "our DFT code", "known_error": "In our tests on over 100 crystals, our DFT code's and VASP's mean charges of an element differed by 0.01 e in the median, and by about 0.3 e at most, in perchlorates, where our DFT code's match a calculation with all the electrons."}, "notes": ["Sites are numbered by element in the order of the structure's list, and are given only where an element's atoms differ by 0.05 e or more.", "A Bader charge is not an oxidation state: in a salt it's usually smaller, and in an alloy it also counts how the atoms share the space.", "Our own script averages the atoms' charges, and gives any maximum of the density on a bond between two like atoms of a non-metal or metalloid to those atoms.", "The values leave out spin–orbit coupling.", "The remaining notes are on the crystal's structure and ground state.", "In a crystal of molecules, the gap in r²SCAN+rVV10 was typically 35 to 45% narrower than by G₀W₀ in our tests.", "With spin–orbit coupling a gap in r²SCAN+rVV10 is usually too narrow, so it needn't be nearer the real one than the gap without."], "caution": "The crystal's structure or ground state is in some doubt; see the notes after the results.", "structure": {"cell": {"a": 8.315, "b": 10.278, "c": 14.578, "alpha": 76.94, "beta": 75.61, "gamma": 80.12}, "sites": [["Tl", "2i", 0.0956, 0.2096, 0.1676], ["Au", "2i", 0.4199, 0.0607, 0.1017], ["C", "2i", 0.0098, 0.26, 0.3925], ["C", "2i", 0.0667, 0.0259, 0.3836], ["C", "2i", 0.0948, 0.9725, 0.6278], ["C", "2i", 0.1225, 0.1423, 0.3926], ["C", "2i", 0.1534, 0.7384, 0.6169], ["C", "2i", 0.1623, 0.7249, 0.2868], ["C", "2i", 0.2059, 0.8542, 0.6283], ["C", "2i", 0.2086, 0.836, 0.215], ["C", "2i", 0.2634, 0.6707, 0.3532], ["C", "2i", 0.2987, 0.1391, 0.4022], ["C", "2i", 0.3195, 0.5981, 0.0624], ["C", "2i", 0.3513, 0.8965, 0.2057], ["C", "2i", 0.3712, 0.7125, 0.9964], ["C", "2i", 0.3961, 0.2978, 0.9354], ["C", "2i", 0.4061, 0.7295, 0.348], ["C", "2i", 0.4138, 0.5354, 0.131], ["C", "2i", 0.441, 0.4135, 0.8686], ["C", "2i", 0.4464, 0.8406, 0.2751], ["C", "2i", 0.4877, 0.2306, 0.0041], ["H", "2i", 0.0493, 0.3512, 0.4004], ["H", "2i", 0.135, 0.0644, 0.6342], ["H", "2i", 0.1502, 0.9324, 0.3878], ["H", "2i", 0.2397, 0.6467, 0.6144], ["H", "2i", 0.3324, 0.8527, 0.6364], ["H", "2i", 0.3146, 0.2277, 0.4269], ["H", "2i", 0.3351, 0.0493, 0.4528], ["H", "2i", 0.3868, 0.1347, 0.333], ["Cl", "2i", 0.0167, 0.3436, 0.7045], ["Cl", "2i", 0.0761, 0.9049, 0.1359], ["Cl", "2i", 0.1417, 0.535, 0.0606], ["Cl", "2i", 0.2112, 0.5338, 0.4418], ["Cl", "2i", 0.2176, 0.235, 0.9318], ["Cl", "2i", 0.2544, 0.7892, 0.9107], ["Cl", "2i", 0.3214, 0.4932, 0.7867], ["Cl", "2i", 0.3516, 0.3977, 0.2159], ["Cl", "2i", 0.3785, 0.087, 0.728], ["Cl", "2i", 0.4715, 0.3364, 0.5696]], "relaxed_in": "r²SCAN+rVV10", "starting_structure": "a measured one from the Crystallography Open Database"}, "values": {"mean_charges_e": {"Tl": 0.72, "Au": 0.16, "C": 0.04, "H": 0.05, "Cl": -0.21}, "charges_of_unlike_sites_e": {"C1": -0.07, "C2": -0.06, "C3": -0.06, "C4": -0.03, "C5": -0.06, "C6": 0.14, "C7": -0.06, "C8": 0.08, "C9": 0.14, "C10": -0.03, "C11": 0.14, "C12": 0.0, "C13": 0.09, "C14": 0.09, "C15": 0.14, "C16": 0.15, "C17": 0.15, "C18": 0.09, "C19": 0.0, "Cl1": -0.19, "Cl2": -0.24, "Cl3": -0.21, "Cl4": -0.2, "Cl5": -0.22, "Cl6": -0.25, "Cl7": -0.2, "Cl8": -0.2, "Cl9": -0.23, "Cl10": -0.19}, "mean_basin_volumes_Å3": {"Tl": 30.3, "Au": 26.0, "C": 9.6, "H": 6.8, "Cl": 28.1}}, "ground_state": {"method": "r²SCAN+rVV10", "program": "our DFT code", "energy_above_hull_meV_per_atom": 294, "magnetic_order": "none"}, "notes_on_the_results": {"notes": ["The remaining notes are on the crystal's structure and ground state.", "The ground state's band edges weren't searched for again with spin–orbit coupling, so its gap with that may be too wide."]}, "run_times": {"this_property": ["Our DFT code, r²SCAN+rVV10 single point with Bader charges (78 atoms, 36 k-points): 80 s on 16 vCPUs (Intel Xeon)."]}}